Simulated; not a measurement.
{"formula": "Li2TlReBr8", "space_group": "P-1", "property": "relaxed structure and formation energy", "method": {"name": "r²SCAN+rVV10", "program": "our DFT code"}, "notes": ["The values with spin–orbit coupling rest on a further run, with no atom moved and the spins started along c. All the others leave it out. In our tests on six compounds, our DFT code and VASP differed by 0.01 eV per atom on average in the coupling's effect on the formation energy.", "The hull is built from a list of measured and predicted phases of these elements, in the same method. Most of those were relaxed by a learned potential and then loosely by DFT, which in a few left the potential's cell as it was.", "In our tests the cohesive energies of 22 transition metals missed by 0.4 eV per atom on average, and a compound carries its elements' errors in proportion.", "Without spin–orbit coupling, which lowers free atoms of Tl, Pb, Bi and Po, the cohesive energy is too high.", "A label such as Br1 counts that element's sites, in the structure's order.", "The formation energy is relative to bcc Li, hcp Tl, hcp Re and solid Br₂.", "Our list of phases has no other structure of this formula, so none was compared.", "Its gap is called direct or indirect in the zone of the magnetic cell, which is twice as large as the crystal's primitive cell and folds its bands.", "Without a U, the gap in r²SCAN+rVV10 of a compound with moments on an open d shell can be several times too narrow.", "The magnetic orders were compared without spin–orbit coupling, which is strong on Re, and can change which is lowest.", "r²SCAN+rVV10 can choose the wrong magnetic order, or give one to a crystal that really has none."], "values": {"formation_energy_eV_per_atom": -0.887, "energy_above_hull_meV_per_atom": 65, "cohesive_energy_eV_per_atom": 3.01, "band_gap_eV": 0.19, "gap_is_direct": false, "least_direct_gap_eV": 0.25, "density_g_per_cm3": 5.16, "volume_Å3_per_atom": 28.0, "magnetic_order": "antiferromagnetic", "kind_of_order_is_decided_in_this_method": true, "net_moment_μB_per_formula_unit": 0.0, "formation_energy_with_spin_orbit_eV_per_atom": -0.871, "band_gap_with_spin_orbit_eV": 0.17, "dimensions_of_bonding": 3, "is_polar": false, "nearest_neighbours_Å": {"Li–Br": 2.48, "Re–Br": 2.49, "Tl–Br": 2.93}, "neighbours": {"Li": "4 Br (1 at 2.48, 2 at 2.53 and 1 at 2.64 Å) [LiBr₄, with angles of 96 to 134°]", "Tl": "6 Br (2 at 2.93, 2 at 2.96 and 2 at 3.07 Å) [TlBr₆ octahedron, angles 72 to 108°]", "Re": "6 Br (2 at 2.49, 2 at 2.50 and 2 at 2.53 Å) [ReBr₆ octahedron]", "Br1": "1 Re at 2.53 Å, 1 Li at 2.64 Å and 1 Tl at 3.07 Å", "Br2": "1 Re at 2.49 Å and 1 Tl at 2.96 Å (Re–Br–Tl 100°)", "Br3": "1 Re at 2.50 Å and 1 Li at 2.53 Å", "Br4": "2 Li at 2.48 and 2.53 Å (84° apart) and 1 Tl at 2.93 Å"}, "shortest_distances_of_other_pairs_Å": {"Li–Li": 3.36}, "lowest_mixture_of_other_formulas": [{"formula": "Li2ReBr6", "space_group": "P-31m", "share_of_atoms": 0.562, "formation_energy_eV_per_atom": -1.023, "structure_is_from": "our own calculations"}, {"formula": "Tl2ReBr6", "space_group": "Fm-3m", "share_of_atoms": 0.188, "formation_energy_eV_per_atom": -0.724, "structure_is_from": "our own calculations"}, {"formula": "TlBr3", "space_group": "C2/m", "share_of_atoms": 0.167, "formation_energy_eV_per_atom": -0.577, "structure_is_by_analogy": true}, {"formula": "LiBr", "space_group": "Fm-3m", "share_of_atoms": 0.083, "formation_energy_eV_per_atom": -1.736, "structure_is_from": "the Materials Project"}], "energy_above_that_mixture_meV_per_atom": 65}, "structure": {"cell": {"a": 6.62, "b": 6.596, "c": 8.393, "alpha": 69.35, "beta": 88.87, "gamma": 78.87}, "sites": [["Li", "2i", 0.4694, 0.3127, 0.1907], ["Tl", "1a", 0, 0, 0], ["Re", "1b", 0, 0, 0.5], ["Br", "2i", 0.0805, 0.2688, 0.2173], ["Br", "2i", 0.1307, 0.2162, 0.652], ["Br", "2i", 0.3508, 0.7646, 0.5244], ["Br", "2i", 0.4167, 0.7298, 0.0814]], "relaxed_in": "r²SCAN+rVV10", "before_relaxation": {"source": "a calculated one from the Alexandria database", "space_group": "P-1", "cell": {"a": 6.769, "b": 7.111, "c": 8.71, "alpha": 68.22, "beta": 88.33, "gamma": 79.78}, "sites": [["Li", "2i", 0.4756, 0.3307, 0.1838], ["Tl", "1a", 0, 0, 0], ["Re", "1b", 0, 0, 0.5], ["Br", "2i", 0.0996, 0.2405, 0.2235], ["Br", "2i", 0.1333, 0.1998, 0.6429], ["Br", "2i", 0.3372, 0.7691, 0.5358], ["Br", "2i", 0.4125, 0.7203, 0.0755]]}}, "notes_on_the_results": {"notes": ["DFT reaches this structure both by itself and after a learned potential has taken the relaxation's first steps. No distortion of lower symmetry was looked for, except any that an order of spins or orbitals brings, so the crystal may be unstable against one.", "Through its 4 Br, Li shares an edge with 1 Li, and corners with 3 Tl and 2 Re. Through its 6 Br, Tl shares edges with 2 Re, and corners with 6 Li. Through its 6 Br, Re shares edges with 2 Tl, and corners with 4 Li.", "Spin–orbit coupling changes the gap by at most a third, and on average narrows the direct gaps by under a third of the least one, so the bands are taken not to be inverted by it."], "on_the_method": {"known_error": "On compounds with a large volume per atom in our tests, it missed measured formation enthalpies by 0.06 eV per atom and volumes by 1.7% on average. Its competing phases and elements may have used any of our builds. Put on one zero, their energies agreed within 0.13 meV per atom in nine of ten, but about one magnetic run in fifty ended in another state."}}, "run_times": {"relaxation_and_ground_state": ["The learned potential PET-MAD, first guess at the structure, which DFT may not use (12 atoms): 15 s on 4 vCPUs (Intel Xeon).", "Our DFT code, r²SCAN+rVV10 single point, 26 runs: from 6 s (12 atoms, 32 k-points, spin-polarised) to 37 s (12 atoms, 96 k-points, spin-polarised, light settings) on 16 vCPUs (Intel Xeon), summing to 6.1 min.", "Our DFT code, r²SCAN+rVV10 relaxation, 4 runs (12 atoms, spin-polarised): from 10 s (36 k-points, 2 steps) to 57 s (120 k-points, 10 steps) on 16 vCPUs (Intel Xeon), summing to 95 s.", "Our DFT code, r²SCAN+rVV10 single point with band energies, 3 runs (24 atoms, spin-polarised): from 13 s (18 k-points, bands at 10 k-points) to 85 s (72 k-points, bands at 102 k-points) on 16 vCPUs (Intel Xeon), summing to 2.1 min.", "Our DFT code, r²SCAN+rVV10+SOC single point with band energies, 2 runs (24 atoms, 18 k-points): 45 s (with a search for the band edges over many further k-points) and 56 s (bands at 10 k-points) on 16 vCPUs (Intel Xeon).", "Together these used 3.1 vCPU-hours."]}}